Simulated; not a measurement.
{"formula": "CaGaO(BO3)", "space_group": "Ccc2", "property": "point defect", "of": {"defect": "O vacancy", "site": ["O", "8d", 0.1528, 0.3701, 0.7333]}, "method": {"name": "HSE06 supercell at one k-point, with the atoms held where r²SCAN left them after a search in PBEsol, and corrected for its size", "program": "VASP 6.6.1, with our DFT code for the band gap and the permittivities, and pydefect 0.10.1 for the correction", "known_error": "Seven anion vacancies' levels were 0.5 eV from measured ones on average."}, "notes": ["Only the nearest neighbours are listed, so longer bonds may be left out.", "The remaining notes are on the crystal's structure and ground state.", "The gap in r²SCAN is typically 20 to 30% too narrow, by our tests."], "caution": "Some of these results are doubtful; see the notes after them.", "values": {"host_band_gap_eV": 5.86, "stable_charges": [2, 0], "further_charges_may_be_stable": true, "transition_levels": [{"charges": "+2/0", "above_valence_band_eV": 3.34, "below_conduction_band_eV": 2.52}]}, "structure": {"cell": {"a": 8.302, "b": 15.485, "c": 5.846}, "sites": [["Ca", "8d", 0.1421, 0.0909, 0], ["Ga", "8d", 0.0178, 0.2941, 0.2731], ["B", "8d", 0.24, 0.3917, 0.5401], ["O", "8d", 0.0368, 0.2288, 0.0182], ["O", "8d", 0.129, 0.0569, 0.5735], ["O", "8d", 0.1528, 0.3701, 0.7333], ["O", "8d", 0.1971, 0.3641, 0.3229]], "relaxed_in": "r²SCAN", "starting_structure": "a measured one from the Crystallography Open Database"}, "ground_state": {"method": "r²SCAN", "program": "our DFT code", "energy_above_hull_meV_per_atom": 10, "magnetic_order": "none"}, "notes_on_the_results": {"notes": ["Charges from +2 to 0 were calculated, in a supercell of 84 atoms whose images lie 10.2 Å apart. There, at one mean-value k-point, away from Γ, VASP relaxed eight defect structures with PBEsol, and then, with r²SCAN, the best at each charge that the defect held. A relaxation stops, often at its first step in the second functional, once it is predicted to gain under 4 meV more in the first or 8 meV in the second, and that gain is counted. One that runs out of steps may have up to 50 meV left. The size correction (after Kumagai and Oba) uses a static permittivity of 5.7 to 8.0 by axis. Of three sites it is on the one that is lowest at a charge of +2, by 0.29 and 2.21 eV in PBEsol. Its other charges were started only there, and on another site its levels may differ. Of the four sites that O has, only three were calculated.", "VASP then ran HSE06 on three of the defect's structures and on the perfect cell, with the atoms held. Those are the states that were stable in r²SCAN or might become so, and the hybrid hasn't tested any other charge. The valence-band top is the perfect cell's highest level, moved by r²SCAN's step from its k-point to the true top, and the gap of 5.9 eV is HSE06's by our DFT code.", "As the Fermi level rises through the gap, the defect's charge goes from +2 to 0. (+2/0) lies 3.34 eV above the valence-band top and 2.52 eV below the conduction-band bottom. It takes more than one electron at once (negative U), and there the charge +1 lies 0.90 eV higher. No negative state was found to be stable in the gap.", "Counting from the valence-band top, the study from r²SCAN's energies, in the same gap, has (+2/0) at 3.25 eV.", "At a charge of +2, one B atom nearby moves 1.1 Å away from the site, and then has 3 O at 1.34 to 1.50 Å. At a charge of 0, its nearest B (at first 1.38 Å away) moves about 0.15 Å inwards.", "No run was made at a negative charge, since the search stops where PBEsol shows no level of the defect's own for more electrons, so such a state isn't ruled out.", "HSE06 often makes so wide a gap too narrow, by a few tenths of an eV or, in the widest, by over 2 eV, so levels may lie further from one edge or both than is given, and one just inside the true gap may be missed."]}, "run_times": {"this_property": ["Our DFT code, r²SCAN single point (28 atoms, 24 k-points): 9 s on 4 vCPUs (Intel Xeon 6975P-C).", "Our DFT code, HSE06 single point with band energies (28 atoms, 24 k-points, bands at 1 k-point): 1.7 min on 16 vCPUs (AMD EPYC).", "Our DFT code, r²SCAN single point with band energies (28 atoms, 48 k-points, bands at 4 k-points): 30 s on 4 vCPUs (AMD EPYC).", "Our DFT code, r²SCAN DFPT Γ-point phonons, permittivity and Born charges with their ground state (28 atoms, 24 k-points, further k-points of its own for the field's response): 82 s on 16 vCPUs (AMD EPYC).", "pydefect, finite-size charge corrections, 10 runs: 2 to 3 s each on 4 vCPUs, summing to 25 s.", "Its runs, timed or not, include those on the perfect crystal, and the semilocal search for the defect's structures."]}}